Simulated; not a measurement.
{"formula": "Sr2PaScAs4", "space_group": "P2/m", "property": "relaxed structure and formation energy", "method": {"name": "r²SCAN+rVV10", "program": "dft", "known_error": "On compounds of Pa to Cm in our tests, with or without rVV10, it missed over 50 measured formation enthalpies by 0.07 to 0.08 eV per atom and 147 volumes by 2.2% on average. Its competing phases and elements may have used any of our builds. Put on one zero, their energies agreed within 0.13 meV per atom in nine of ten, but about one magnetic run in fifty ended in another state."}, "notes": ["A learned potential took the relaxation's first steps, and DFT finished it. No distortion of lower symmetry was looked for, except any that an order of spins or orbitals brings, so the crystal may be unstable against one.", "The values with spin–orbit coupling rest on a further run, with no atom moved. All the others leave it out. With Pa to Cm we haven't tested the coupling's effect on the formation energy against measurement, and it can differ much between functionals and between programs.", "The hull is built from a list of measured and predicted phases of these elements, in the same method. Most of those were relaxed by a learned potential and then loosely by DFT, which in a few left the potential's cell as it was.", "In our tests the cohesive energies of 22 transition metals missed by 0.4 eV per atom on average, and a compound carries its elements' errors in proportion.", "In our tests the cohesive energies of Th to Cm missed by up to 1 eV per atom.", "A label such as Sr1 counts that element's sites, in the structure's order.", "Our list of phases has no other structure of this formula, so none was compared.", "Few compounds of Pa have been made, so a missing competing phase is likelier than usual.", "Protactinium has no stable isotope, so this crystal is radioactive."], "caution": "Some of these results are doubtful; see the notes after them.", "values": {"formation_energy_eV_per_atom": -1.441, "energy_above_hull_meV_per_atom": 32, "cohesive_energy_eV_per_atom": 4.84, "band_gap_eV": 0.57, "gap_is_direct": false, "least_direct_gap_eV": 0.6, "density_g_per_cm3": 5.91, "volume_Å3_per_atom": 26.38, "magnetic_order": "none", "formation_energy_with_spin_orbit_eV_per_atom": -1.452, "band_gap_with_spin_orbit_eV": 0.52, "least_direct_gap_with_spin_orbit_eV": 0.52, "dimensions_of_bonding": 3, "is_polar": false, "nearest_neighbours_Å": {"Pa–As": 2.81, "Sc–As": 2.81, "Sr–As": 3.13}, "neighbours": {"Sr1": "6 As (2 at 3.13 and 4 at 3.15 Å) [SrAs₆ octahedron, angles 83 to 97°]", "Sr2": "6 As at 3.13 Å [SrAs₆ octahedron, angles 82 to 98°]", "Pa": "6 As (2 at 2.81 and 4 at 2.86 Å) [PaAs₆ octahedron, angles 85 to 95°]", "Sc": "6 As (2 at 2.81 and 4 at 2.84 Å) [ScAs₆ octahedron, angles 85 to 95°]", "As1": "1 Sc at 2.81 Å, 2 Pa at 2.86 Å and 3 Sr at 3.13 Å", "As2": "1 Pa at 2.81 Å, 2 Sc at 2.84 Å and 3 Sr (1 at 3.13 and 2 at 3.15 Å)"}, "lowest_mixture_of_other_formulas": [{"formula": "Sr2PaAs3", "space_group": "Fddd", "share_of_atoms": 0.75, "formation_energy_eV_per_atom": -1.427, "structure_is_from": "Alexandria"}, {"formula": "ScAs", "space_group": "Fm-3m", "share_of_atoms": 0.25, "formation_energy_eV_per_atom": -1.612, "structure_is_from": "the Materials Project"}], "energy_above_that_mixture_meV_per_atom": 32}, "structure": {"cell": {"a": 7.135, "b": 4.2, "c": 7.441, "beta": 108.83}, "sites": [["Sr", "1a", 0, 0, 0], ["Sr", "1e", 0.5, 0.5, 0], ["Pa", "1f", 0, 0.5, 0.5], ["Sc", "1g", 0.5, 0, 0.5], ["As", "2m", 0.2411, 0, 0.7156], ["As", "2n", 0.2625, 0.5, 0.2875]], "relaxed_in": "r²SCAN+rVV10", "before_relaxation": {"source": "a calculated one from the Alexandria database", "space_group": "P2/m", "cell": {"a": 7.182, "b": 4.233, "c": 7.489, "beta": 108.91}, "sites": [["Sr", "1a", 0, 0, 0], ["Sr", "1e", 0.5, 0.5, 0], ["Pa", "1f", 0, 0.5, 0.5], ["Sc", "1g", 0.5, 0, 0.5], ["As", "2m", 0.2404, 0, 0.7144], ["As", "2n", 0.2628, 0.5, 0.2884]]}}, "notes_on_the_results": {"notes": ["With a gap as narrow as this crystal's, r²SCAN+rVV10 can put the wrong valley lowest, as it does in Ge.", "Through its 6 As, Sr1 shares edges with 6 Sr, 4 Pa and 2 Sc, and corners with 6 Sc. Through its 6 As, Sr2 shares edges with 6 Sr, 2 Pa and 4 Sc, and corners with 6 Pa. Through its 6 As, Pa shares edges with 6 Sr, 2 Pa and 4 Sc, and corners with 6 Sr. Through its 6 As, Sc shares edges with 6 Sr, 4 Pa and 2 Sc, and corners with 6 Sr.", "The formation energy is relative to fcc Sr (ferromagnetic in r²SCAN+rVV10, unlike the real metal; the moments lower that metal by about 8 meV per Sr atom), tetragonal Pa, hcp Sc (ferromagnetic in r²SCAN+rVV10, unlike the real metal; the moments lower that metal by about 40 meV per Sc atom) and grey As.", "No moments survive from a start with parallel spins.", "The band gap is indirect, from the zone-boundary point k = (0.5, 0, −0.5) to Γ. The least direct gap lies at Γ. Here k is in the reciprocal axes of the conventional cell.", "Spin–orbit coupling changes the gap by at most a third, and on average narrows the direct gaps by under a third of the least one, so the bands are taken not to be inverted by it.", "At its size, the gap in r²SCAN+rVV10 is typically 20 to 40% too narrow, by our tests, and can be under half the real one."]}, "run_times": {"relaxation_and_ground_state": ["The learned potential PET-MAD, first guess at the structure, which DFT may not use (8 atoms): 9 s on 4 vCPUs (AMD EPYC).", "r²SCAN+rVV10 single point, 3 runs (8 atoms): from 14 s (54 k-points) to 37 s (200 k-points) on 4 vCPUs (Intel Xeon), summing to 69 s.", "r²SCAN+rVV10 single point (8 atoms, 256 k-points): 9 s on 16 vCPUs (Intel Xeon).", "r²SCAN+rVV10 relaxation (8 atoms, 96 k-points, 5 steps): 7 s on 16 vCPUs (AMD EPYC).", "r²SCAN+rVV10 single point with band energies (8 atoms, 120 k-points, bands at 184 k-points): 20 s on 16 vCPUs (Intel Xeon).", "r²SCAN+rVV10 single point with band energies (8 atoms, 120 k-points, bands at 36 k-points): 23 s on 4 vCPUs (Intel Xeon).", "r²SCAN+rVV10+SOC single point with band energies, 2 runs (8 atoms, 54 k-points): 10 s (bands at 11 k-points) and 21 s (with a search for the band edges over many further k-points) on 16 vCPUs (Intel Xeon).", "Together these used 25 vCPU-minutes."]}}